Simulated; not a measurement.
{"formula": "Y3RhPt2GaSn2", "space_group": "Amm2", "property": "relaxed structure and formation energy", "method": {"name": "r²SCAN", "program": "our DFT code", "known_error": "On alloys and other crystals with few anions or none in our tests, it missed measured formation enthalpies by 0.05 eV per atom and volumes by 1.5% on average. Its competing phases and elements may have used any of our builds. Put on one zero, their energies agreed within 0.13 meV per atom in nine of ten, but about one magnetic run in fifty ended in another state."}, "notes": ["A learned potential took the relaxation's first steps, and DFT finished it. No distortion of lower symmetry was looked for, except any that an order of spins or orbitals brings, so the crystal may be unstable against one.", "The values with spin–orbit coupling rest on a further run, with no atom moved. All the others leave it out. In our tests on six compounds, our DFT code and VASP differed by 0.01 eV per atom on average in the coupling's effect on the formation energy.", "The hull is built from a list of measured and predicted phases of these elements, in the same method. Most of those were relaxed by a learned potential and then loosely by DFT, which in a few left the potential's cell as it was.", "In our tests the cohesive energies of 22 transition metals missed by 0.4 eV per atom on average, and a compound carries its elements' errors in proportion.", "The states at the Fermi level are averaged over about 0.1 eV.", "A label such as Y1 counts that element's sites, in the structure's order.", "Our list of phases has no other structure of this formula, so none was compared.", "r²SCAN puts grey tin, the reference for Sn, about 0.1 eV per atom too far below white tin, the metal (against the real difference in Mehl et al., arXiv:2010.07168). So a metal's formation energy can be about 0.1 eV too high for each Sn atom, as our fit to measured intermetallics also finds, with a wide scatter. That changes its energy above the hull only where elemental Sn is a competing phase."], "values": {"formation_energy_eV_per_atom": -1.125, "energy_above_hull_meV_per_atom": 10, "cohesive_energy_eV_per_atom": 5.4, "band_gap_eV": 0.0, "states_at_fermi_level_per_eV_per_atom": 0.46, "unenhanced_sommerfeld_coefficient_mJ_per_K2_per_mol_of_atoms": 1.08, "density_g_per_cm3": 9.51, "volume_Å3_per_atom": 20.69, "magnetic_order": "none", "formation_energy_with_spin_orbit_eV_per_atom": -1.113, "band_gap_with_spin_orbit_eV": 0.0, "states_at_fermi_level_with_spin_orbit_per_eV_per_atom": 0.48, "dimensions_of_bonding": 3, "is_polar": true, "nearest_neighbours_Å": {"Rh–Ga": 2.65, "Rh–Sn": 2.73, "Pt–Ga": 2.82, "Y–Pt": 2.92}, "neighbours": {"Y1": "4 Pt at 2.94 Å, 2 Ga at 3.07 Å, 1 Rh at 3.24 Å and 4 Sn at 3.34 Å", "Y2": "4 Pt (2 at 2.92 and 2 at 3.04 Å), 1 Rh at 2.98 Å, 4 Sn (2 at 3.22 and 2 at 3.28 Å) and 2 Ga at 3.24 Å", "Rh": "2 Ga at 2.65 Å, 4 Sn at 2.73 Å and 3 Y (2 at 2.98 and 1 at 3.24 Å)", "Pt": "1 Ga at 2.82 Å, 2 Sn at 2.86 and 2.88 Å and 6 Y (2 at 2.92, 2 at 2.94 and 2 at 3.04 Å)", "Ga": "2 Rh at 2.65 Å, 2 Pt at 2.82 Å and 6 Y (2 at 3.07 and 4 at 3.24 Å)", "Sn": "2 Rh at 2.73 Å, 2 Pt at 2.86 and 2.88 Å, 6 Y (2 at 3.22, 2 at 3.28 and 2 at 3.34 Å), 1 Sn at 3.34 Å and 1 Ga at 3.34 Å"}, "shortest_distances_of_other_pairs_Å": {"Y–Y": 3.79, "Rh–Rh": 3.79, "Pt–Pt": 3.79, "Ga–Ga": 3.79}, "lowest_mixture_of_other_formulas": [{"formula": "Y3RhPt2Sn3", "space_group": "P-62m", "share_of_atoms": 0.667, "formation_energy_eV_per_atom": -1.144, "structure_is_from": "OQMD"}, {"formula": "Y2RhPtGa2", "space_group": "Pmn2_1", "share_of_atoms": 0.222, "formation_energy_eV_per_atom": -1.073, "structure_is_from": "our own calculations"}, {"formula": "YPtGa", "space_group": "Pnma", "share_of_atoms": 0.111, "formation_energy_eV_per_atom": -1.203, "structure_is_from": "the Materials Project"}], "energy_above_that_mixture_meV_per_atom": 10}, "structure": {"cell": {"a": 3.785, "b": 13.104, "c": 7.509}, "sites": [["Y", "2a", 0, 0, 0], ["Y", "4d", 0, 0.1981, 0.3738], ["Rh", "2a", 0, 0, 0.5691], ["Pt", "4e", 0.5, 0.1653, 0.0825], ["Ga", "2b", 0.5, 0, 0.3221], ["Sn", "4e", 0.5, 0.1273, 0.7078]], "relaxed_in": "r²SCAN", "before_relaxation": {"source": "a calculated one from the Open Quantum Materials Database", "space_group": "Amm2", "cell": {"a": 3.831, "b": 13.145, "c": 7.536}, "sites": [["Y", "2a", 0, 0, 0], ["Y", "4d", 0, 0.1982, 0.3755], ["Rh", "2a", 0, 0, 0.5716], ["Pt", "4e", 0.5, 0.1648, 0.0839], ["Ga", "2b", 0.5, 0, 0.3236], ["Sn", "4e", 0.5, 0.1277, 0.7091]]}}, "notes_on_the_results": {"notes": ["The formation energy is relative to hcp Y (ferromagnetic in r²SCAN, unlike the real metal; the moments lower that metal by about 40 meV per Y atom), fcc Rh, fcc Pt, α-Ga and grey Sn.", "No lower state came from starting with parallel spins."]}, "run_times": {"relaxation_and_ground_state": ["The learned potential PET-MAD, first guess at the structure, which DFT may not use (9 atoms): 13 s on 4 vCPUs (AMD EPYC).", "Our DFT code, r²SCAN single point, 5 runs (9 atoms): from 13 s (168 k-points, light settings) to 31 s (480 k-points) on 4 vCPUs (AMD EPYC), summing to 1.9 min.", "Our DFT code, r²SCAN relaxation, 2 runs (9 atoms): 15 s (480 k-points, 4 steps) and 17 s (210 k-points, 7 steps) on 16 vCPUs (AMD EPYC).", "Our DFT code, r²SCAN single point with band energies (9 atoms, 256 k-points, bands at 202 k-points): 17 s on 16 vCPUs (AMD EPYC).", "Our DFT code, r²SCAN single point with density of states (9 atoms, 128 k-points, 1,024-point k-mesh for the density of states): 13 s on 16 vCPUs (AMD EPYC).", "Our DFT code, r²SCAN+SOC single point with density of states (9 atoms, 128 k-points, 1,024-point k-mesh for the density of states): 29 s on 16 vCPUs (AMD EPYC).", "Together these used 33 vCPU-minutes."]}}